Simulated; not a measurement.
{"formula": "La3AlGe3", "space_group": "Imm2", "property": "relaxed structure and formation energy", "method": {"name": "r²SCAN", "program": "dft", "known_error": "On alloys and other crystals with few anions or none in our tests, it missed measured formation enthalpies by 0.05 eV per atom and volumes by 1.5% on average. Its competing phases and elements may have used any of our builds. Put on one zero, their energies agreed within 0.13 meV per atom in nine of ten, but about one magnetic run in fifty ended in another state."}, "notes": ["A learned potential took the relaxation's first steps, and DFT finished it. No distortion of lower symmetry was looked for, except any that an order of spins or orbitals brings, so the crystal may be unstable against one.", "The hull is built from a list of measured and predicted phases of these elements, in the same method. Most of those were relaxed by a learned potential and then loosely by DFT, which in a few left the potential's cell as it was.", "The states at the Fermi level are averaged over about 0.1 eV.", "A label such as La1 counts that element's sites, in the structure's order.", "The formation energy is relative to double hcp La, fcc Al and diamond Ge.", "Our list of phases has no other structure of this formula, so none was compared.", "r²SCAN can give a metal moments that are too large, or that the real one lacks, and can choose the wrong order."], "caution": "Some of these results are doubtful; see the notes after them.", "values": {"formation_energy_eV_per_atom": -0.848, "energy_above_hull_meV_per_atom": 35, "cohesive_energy_eV_per_atom": 4.71, "band_gap_eV": 0.0, "states_at_fermi_level_per_eV_per_atom": 0.46, "unenhanced_sommerfeld_coefficient_mJ_per_K2_per_mol_of_atoms": 1.09, "density_g_per_cm3": 6.1, "volume_Å3_per_atom": 25.74, "magnetic_order": "ferromagnetic", "kind_of_order_is_decided_in_this_method": false, "net_moment_μB_per_formula_unit": 0.97, "dimensions_of_bonding": 3, "is_polar": true, "nearest_neighbours_Å": {"Al–Ge": 2.49, "Ge–Ge": 2.59, "La–Ge": 3.17}, "neighbours": {"La1": "7 Ge (4 at 3.17, 2 at 3.23 and 1 at 3.32 Å) and 6 La (4 at 3.95 and 2 at 4.03 Å)", "La2": "5 Ge (4 at 3.20 and 1 at 3.23 Å), 2 Al at 3.22 Å and 4 La at 3.95 Å", "La3": "8 Ge (4 at 3.29, 2 at 3.53 and 2 at 3.57 Å), 4 Al at 3.35 Å and 2 La at 4.03 Å", "Al": "3 Ge (1 at 2.49 and 2 at 2.52 Å) and 6 La (2 at 3.22 and 4 at 3.35 Å)", "Ge1": "2 Ge at 2.59 Å (107° apart) and 7 La (4 at 3.17, 1 at 3.23 and 2 at 3.53 Å)", "Ge2": "2 Al at 2.52 Å (111° apart) and 7 La (4 at 3.20, 1 at 3.32 and 2 at 3.57 Å)", "Ge3": "1 Al at 2.49 Å, 2 Ge at 2.59 Å and 6 La (2 at 3.23 and 4 at 3.29 Å)"}, "lowest_mixture_of_other_formulas": [{"formula": "LaGe", "space_group": "Cmcm", "share_of_atoms": 0.571, "formation_energy_eV_per_atom": -0.942, "structure_is_from": "the Materials Project"}, {"formula": "LaAlGe", "space_group": "I4_1md", "share_of_atoms": 0.429, "formation_energy_eV_per_atom": -0.803, "structure_is_from": "the Materials Project"}], "energy_above_that_mixture_meV_per_atom": 35}, "structure": {"cell": {"a": 4.161, "b": 4.545, "c": 19.055}, "sites": [["La", "2a", 0, 0, 0], ["La", "2a", 0, 0, 0.3702], ["La", "2b", 0, 0.5, 0.6812], ["Al", "2b", 0, 0.5, 0.2508], ["Ge", "2a", 0, 0, 0.5395], ["Ge", "2a", 0, 0, 0.8257], ["Ge", "2b", 0, 0.5, 0.1202]], "relaxed_in": "r²SCAN", "before_relaxation": {"source": "a calculated one from the Alexandria database", "space_group": "Imm2", "cell": {"a": 4.174, "b": 4.56, "c": 19.042}, "sites": [["La", "2a", 0, 0, 0], ["La", "2a", 0, 0, 0.3676], ["La", "2b", 0, 0.5, 0.6791], ["Al", "2b", 0, 0.5, 0.2493], ["Ge", "2a", 0, 0, 0.5348], ["Ge", "2a", 0, 0, 0.8264], ["Ge", "2b", 0, 0.5, 0.1181]]}}, "notes_on_the_results": {"notes": ["The magnetic order is undecided, since the lowest states are too close to rank with confidence."]}, "run_times": {"relaxation_and_ground_state": ["The learned potential PET-MAD, first guess at the structure, which DFT may not use (7 atoms): 10 s on 4 vCPUs (AMD EPYC).", "r²SCAN single point, 6 runs (7 atoms): from 12 s (240 k-points, light settings) to 37 s (240 k-points, spin-polarised, light settings) on 4 vCPUs (AMD EPYC), summing to 2.4 min.", "r²SCAN single point, 12 runs (spin-polarised): from 14 s (14 atoms, 100 k-points, light settings) to 94 s (14 atoms, 120 k-points, light settings) on 16 vCPUs (AMD EPYC), summing to 6.6 min.", "r²SCAN relaxation (7 atoms, 200 k-points, spin-polarised, 6 steps): 26 s on 16 vCPUs (AMD EPYC).", "r²SCAN single point with band energies (7 atoms, 512 k-points, bands at 239 k-points, spin-polarised): 45 s on 16 vCPUs (AMD EPYC).", "Together these used 2.3 vCPU-hours."]}}